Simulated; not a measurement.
{"series": "Oxygen vacancies in amorphous In–Nb oxide (In:Nb = 5:1)", "what_changes": "the site, named by the metals about the O that was taken out", "about": "These values are gathered from the members' own records, and the series may have further members that aren't given here. A pair of members is compared in the methods that have both. The methods disagree on it if two put it in opposite orders, each by more than any stated margin, and it's otherwise too close to tell if one is within that margin. Signs are counted likewise. A percentage is null where the mean size is within the margin. Agreement between methods doesn't show that they're right.", "quantities": [{"quantity": "the level (+2/0) from the conduction edge, in eV", "methods_and_checks": ["Plane-wave PAW DFT, in periodic amorphous cells of 52 to 72 metal atoms that a learned potential quenched and r²SCAN relaxed. r²SCAN found the structures, and the hybrids are single points there. DD-PBE0 has 1/ε∞ of exact exchange, and HISS is a double range-separated hybrid. \"HSE06, relaxed\" is no single point, but has each structure converged again in HSE06. At each charge DFT relaxed starting structures about the site, and for a full shell that stayed there a learned potential proposed more. The lowest form at the site was taken, which needn't be the lowest in the cell. Where hops were searched, it then settled, step by step, into any lower minimum that it reaches with its electrons kept, either over less than 0.2 eV or, if that minimum is no hop away, by a way no higher than its lowest hop. Values are for the settled form unless they say otherwise. No search was made for single electrons on one or two Nb ions, which r²SCAN may not hold. A vacancy lies at that O site of the perfect film which is left over when all O are matched to those by the least movement, so it can move while trapped electrons stay on some of the same metals. An ionised one often settles at another site, and its main level then includes that move. Annealing, which wasn't done, would let an ionised one find lower sites and the glass close up further about it, and so raise its levels. Where no other start held two electrons, some moved metals or an O by 1 to 3 Å to make room for them, and how fast such a form arises is unknown. A formation energy has the Fermi level at the conduction edge, counts O from ½O₂ and H from ½H₂ at rest, and has Kumagai and Oba's correction for a charge's images. A level (q/q′) is the Fermi level at which those charges tie. Levels are counted from the same method's conduction edge in the perfect cell, with its atoms at rest, so a negative one is in the gap and a positive one in the band. A site that has no such form, as one that traps nothing, has no value. A random sample of defects was repeated, across some tens of amorphous oxides of In or Sn with various other cations. From each method's conduction edge, 136 levels lay on average 0.53 eV higher in r²SCAN than in the RPA with G₀W₀'s edge, and 0.38 higher in HSE06 (20 and 14% of G₀W₀'s gap). DD-PBE0's and HISS's differed from the RPA's by 2 and 4% of it (root mean squares), though their gaps are 19 and 23% wider. None of those was a one-electron level, or that of a hydroxyl's own search. Shallow forms may ionise in a larger cell. Nothing that this method gives for defects in this film has been checked against measurements. Against six measured amorphous oxides with Sn or Mg, HSE06's gaps were on average 31% too narrow, and HISS's and DD-PBE0's 12 and 15% off (root mean squares). What follows is of the same method in oxides of In, Ga and Zn alone. We found no measured thermodynamic level or formation energy of this defect in an amorphous film, so those and their trends with composition are unchecked. In crystalline ZnO, each method makes the vacancy deep, with no stable +1 charge, as is observed. Its filled level's depth there was 32% (1.0 eV) less than its absorption peak's energy in HSE06, which misses our bar of 0.8 eV, and 9 to 11% less in DD-PBE0 and HISS. With no bar set, 53 neutral vacancies' filled levels in amorphous InGaZnO₄ were compared with the mean optical depths of states in two sorts of transistor, which were put down to vacancies only by comparison with DFT. On average HSE06's were 17 and 31% too shallow, DD-PBE0's 36 and 13% too deep, and HISS's within 15%. HSE06's gap of amorphous InGaZnO₄ is 21% under measured ones, and DD-PBE0's and HISS's are 8 to 9% over."], "members": [{"member": "cell 1, site 144 (In3)", "HSE06": 0.42, "DD-PBE0": 0.13, "HSE06, relaxed": 0.39}, {"member": "cell 1, site 81 (In3)", "r²SCAN": 0.1, "HSE06": -0.14, "DD-PBE0": -0.43, "HISS": -0.47, "HSE06, relaxed": -0.17}, {"member": "cell 2, site 123 (In2Nb)", "r²SCAN": 0.29, "HSE06": 0.07, "DD-PBE0": -0.22, "HISS": -0.23}, {"member": "cell 2, site 125 (In4)", "r²SCAN": 0.6, "HSE06": 0.38, "DD-PBE0": 0.09, "HISS": 0.05, "HSE06, relaxed": 0.36}, {"member": "cell 3, site 82 (InNb)", "note": "Its defect led to a lower form of the cell. Its trapped form is shallow in r²SCAN.", "r²SCAN": 0.5, "HSE06": 0.44, "DD-PBE0": 0.15, "HISS": 0.26}, {"member": "cell 3, site 90 (In2Nb)", "r²SCAN": 0.25, "HSE06": 0.07, "DD-PBE0": -0.23, "HISS": -0.28, "HSE06, relaxed": 0.06}, {"member": "cell 4, site 155 (In2Nb)", "r²SCAN": 0.64, "HSE06": 0.41, "DD-PBE0": 0.12, "HISS": 0.1, "HSE06, relaxed": 0.41}, {"member": "cell 4, site 93 (InNb)", "HSE06": -0.07, "DD-PBE0": -0.36, "HISS": -0.37}, {"member": "cell 5, site 85 (In3Nb)", "note": "Its defect led to a lower form of the cell.", "r²SCAN": 0.5, "HSE06": 0.34, "DD-PBE0": 0.05, "HISS": 0.09, "HSE06, relaxed": 0.3}, {"member": "cell 5, site 90 (In4)", "r²SCAN": 0.05, "HSE06": -0.15, "DD-PBE0": -0.44, "HISS": -0.49, "HSE06, relaxed": -0.18}, {"member": "cell 6, site 133 (Nb2)", "r²SCAN": 0.12, "HSE06": 0.05, "DD-PBE0": -0.25, "HSE06, relaxed": 0.0}, {"member": "cell 6, site 94 (InNb)", "r²SCAN": 1.49, "HSE06": 1.49, "DD-PBE0": 1.19, "HISS": 1.41}]}, {"quantity": "the level (+2/0) from the conduction edge once each charge has made the most downhill of its lowest few hops, if any, in eV"}, {"quantity": "the level (+2/0) from the conduction edge with both charges at the chosen site, before any settling elsewhere, in eV"}, {"quantity": "the formation energy at charge +2, in eV", "methods_and_checks": ["Plane-wave PAW DFT, in periodic amorphous cells of 52 to 72 metal atoms that a learned potential quenched and r²SCAN relaxed. r²SCAN found the structures, and the hybrids are single points there. DD-PBE0 has 1/ε∞ of exact exchange, and HISS is a double range-separated hybrid. \"HSE06, relaxed\" is no single point, but has each structure converged again in HSE06. At each charge DFT relaxed starting structures about the site, and for a full shell that stayed there a learned potential proposed more. The lowest form at the site was taken, which needn't be the lowest in the cell. Where hops were searched, it then settled, step by step, into any lower minimum that it reaches with its electrons kept, either over less than 0.2 eV or, if that minimum is no hop away, by a way no higher than its lowest hop. Values are for the settled form unless they say otherwise. No search was made for single electrons on one or two Nb ions, which r²SCAN may not hold. A vacancy lies at that O site of the perfect film which is left over when all O are matched to those by the least movement, so it can move while trapped electrons stay on some of the same metals. An ionised one often settles at another site, and its main level then includes that move. Annealing, which wasn't done, would let an ionised one find lower sites and the glass close up further about it, and so raise its levels. Where no other start held two electrons, some moved metals or an O by 1 to 3 Å to make room for them, and how fast such a form arises is unknown. A formation energy has the Fermi level at the conduction edge, counts O from ½O₂ and H from ½H₂ at rest, and has Kumagai and Oba's correction for a charge's images. A level (q/q′) is the Fermi level at which those charges tie. Levels are counted from the same method's conduction edge in the perfect cell, with its atoms at rest, so a negative one is in the gap and a positive one in the band. A site that has no such form, as one that traps nothing, has no value. A random sample of defects was repeated, across some tens of amorphous oxides of In or Sn with various other cations. From each method's conduction edge, 136 levels lay on average 0.53 eV higher in r²SCAN than in the RPA with G₀W₀'s edge, and 0.38 higher in HSE06 (20 and 14% of G₀W₀'s gap). DD-PBE0's and HISS's differed from the RPA's by 2 and 4% of it (root mean squares), though their gaps are 19 and 23% wider. None of those was a one-electron level, or that of a hydroxyl's own search. Shallow forms may ionise in a larger cell. Nothing that this method gives for defects in this film has been checked against measurements. Against six measured amorphous oxides with Sn or Mg, HSE06's gaps were on average 31% too narrow, and HISS's and DD-PBE0's 12 and 15% off (root mean squares). What follows is of the same method in oxides of In, Ga and Zn alone. We found no measured thermodynamic level or formation energy of this defect in an amorphous film, so those and their trends with composition are unchecked. In crystalline ZnO, each method makes the vacancy deep, with no stable +1 charge, as is observed. Its filled level's depth there was 32% (1.0 eV) less than its absorption peak's energy in HSE06, which misses our bar of 0.8 eV, and 9 to 11% less in DD-PBE0 and HISS. With no bar set, 53 neutral vacancies' filled levels in amorphous InGaZnO₄ were compared with the mean optical depths of states in two sorts of transistor, which were put down to vacancies only by comparison with DFT. On average HSE06's were 17 and 31% too shallow, DD-PBE0's 36 and 13% too deep, and HISS's within 15%. HSE06's gap of amorphous InGaZnO₄ is 21% under measured ones, and DD-PBE0's and HISS's are 8 to 9% over."], "members": [{"member": "cell 1, site 144 (In3)", "note": "Its own metals are InNb.", "r²SCAN": 2.49, "HSE06": 2.59, "DD-PBE0": 3.19, "HISS": 3.57, "HSE06, relaxed": 2.66}, {"member": "cell 1, site 81 (In3)", "r²SCAN": 2.83, "HSE06": 3.05, "DD-PBE0": 3.64, "HISS": 4.2, "HSE06, relaxed": 3.11}, {"member": "cell 2, site 123 (In2Nb)", "r²SCAN": 3.66, "HSE06": 3.72, "DD-PBE0": 4.32, "HISS": 4.69, "HSE06, relaxed": 3.78}, {"member": "cell 2, site 125 (In4)", "r²SCAN": 2.96, "HSE06": 3.11, "DD-PBE0": 3.7, "HISS": 4.23, "HSE06, relaxed": 3.14}, {"member": "cell 3, site 82 (InNb)", "note": "Its defect led to a lower form of the cell.", "r²SCAN": 3.09, "HSE06": 3.08, "DD-PBE0": 3.68, "HISS": 4.01, "HSE06, relaxed": 3.15}, {"member": "cell 3, site 90 (In2Nb)", "note": "Its own metals are In3Nb.", "r²SCAN": 3.3, "HSE06": 3.4, "DD-PBE0": 4.0, "HISS": 4.45, "HSE06, relaxed": 3.42}, {"member": "cell 4, site 155 (In2Nb)", "r²SCAN": 2.7, "HSE06": 2.87, "DD-PBE0": 3.46, "HISS": 3.96, "HSE06, relaxed": 2.88}, {"member": "cell 4, site 93 (InNb)", "r²SCAN": 3.0, "HSE06": 3.06, "DD-PBE0": 3.66, "HISS": 4.02, "HSE06, relaxed": 3.1}, {"member": "cell 5, site 85 (In3Nb)", "note": "Its defect led to a lower form of the cell.", "r²SCAN": 3.06, "HSE06": 3.14, "DD-PBE0": 3.73, "HISS": 4.28, "HSE06, relaxed": 3.24}, {"member": "cell 5, site 90 (In4)", "r²SCAN": 3.14, "HSE06": 3.24, "DD-PBE0": 3.83, "HISS": 4.24, "HSE06, relaxed": 3.29}, {"member": "cell 6, site 133 (Nb2)", "r²SCAN": 2.58, "HSE06": 2.77, "DD-PBE0": 3.35, "HISS": 3.66, "HSE06, relaxed": 2.88}, {"member": "cell 6, site 94 (InNb)", "note": "Its own metals are In2Nb.", "r²SCAN": 1.9, "HSE06": 2.04, "DD-PBE0": 2.63, "HISS": 3.0, "HSE06, relaxed": 2.07}], "agreement": {"margin": 0.05, "all methods": {"on_each_member's_sign": {"agree": 12, "disagree": 0}, "on_each_pair's_order": {"agree": 52, "disagree": 3, "too_close_to_tell": 11}}, "HSE06 against r²SCAN": {"on_each_member's_sign": {"agree": 12, "disagree": 0}, "on_each_pair's_order": {"agree": 58, "disagree": 0, "too_close_to_tell": 8}, "mean_difference": 0.113, "mean_absolute_difference_as_percent_of_the_mean_size": 4.0, "mean_absolute_difference_in_changes_between_members_as_percent_of_their_mean_size": 14.9}, "DD-PBE0 against r²SCAN": {"on_each_member's_sign": {"agree": 12, "disagree": 0}, "on_each_pair's_order": {"agree": 58, "disagree": 0, "too_close_to_tell": 8}, "mean_difference": 0.707, "mean_absolute_difference_as_percent_of_the_mean_size": 24.4, "mean_absolute_difference_in_changes_between_members_as_percent_of_their_mean_size": 13.8}, "HISS against r²SCAN": {"on_each_member's_sign": {"agree": 12, "disagree": 0}, "on_each_pair's_order": {"agree": 53, "disagree": 3, "too_close_to_tell": 10}, "mean_difference": 1.13, "mean_absolute_difference_as_percent_of_the_mean_size": 39.2, "mean_absolute_difference_in_changes_between_members_as_percent_of_their_mean_size": 29.2}, "HSE06, relaxed against r²SCAN": {"on_each_member's_sign": {"agree": 12, "disagree": 0}, "on_each_pair's_order": {"agree": 56, "disagree": 0, "too_close_to_tell": 10}, "mean_difference": 0.167, "mean_absolute_difference_as_percent_of_the_mean_size": 5.8, "mean_absolute_difference_in_changes_between_members_as_percent_of_their_mean_size": 15.2}}}, {"quantity": "the formation energy at charge 0, in eV", "methods_and_checks": ["Plane-wave PAW DFT, in periodic amorphous cells of 52 to 72 metal atoms that a learned potential quenched and r²SCAN relaxed. r²SCAN found the structures, and the hybrids are single points there. DD-PBE0 has 1/ε∞ of exact exchange, and HISS is a double range-separated hybrid. \"HSE06, relaxed\" is no single point, but has each structure converged again in HSE06. At each charge DFT relaxed starting structures about the site, and for a full shell that stayed there a learned potential proposed more. The lowest form at the site was taken, which needn't be the lowest in the cell. Where hops were searched, it then settled, step by step, into any lower minimum that it reaches with its electrons kept, either over less than 0.2 eV or, if that minimum is no hop away, by a way no higher than its lowest hop. Values are for the settled form unless they say otherwise. No search was made for single electrons on one or two Nb ions, which r²SCAN may not hold. A vacancy lies at that O site of the perfect film which is left over when all O are matched to those by the least movement, so it can move while trapped electrons stay on some of the same metals. An ionised one often settles at another site, and its main level then includes that move. Annealing, which wasn't done, would let an ionised one find lower sites and the glass close up further about it, and so raise its levels. Where no other start held two electrons, some moved metals or an O by 1 to 3 Å to make room for them, and how fast such a form arises is unknown. A formation energy has the Fermi level at the conduction edge, counts O from ½O₂ and H from ½H₂ at rest, and has Kumagai and Oba's correction for a charge's images. A level (q/q′) is the Fermi level at which those charges tie. Levels are counted from the same method's conduction edge in the perfect cell, with its atoms at rest, so a negative one is in the gap and a positive one in the band. A site that has no such form, as one that traps nothing, has no value. A random sample of defects was repeated, across some tens of amorphous oxides of In or Sn with various other cations. From each method's conduction edge, 136 levels lay on average 0.53 eV higher in r²SCAN than in the RPA with G₀W₀'s edge, and 0.38 higher in HSE06 (20 and 14% of G₀W₀'s gap). DD-PBE0's and HISS's differed from the RPA's by 2 and 4% of it (root mean squares), though their gaps are 19 and 23% wider. None of those was a one-electron level, or that of a hydroxyl's own search. Shallow forms may ionise in a larger cell. Nothing that this method gives for defects in this film has been checked against measurements. Against six measured amorphous oxides with Sn or Mg, HSE06's gaps were on average 31% too narrow, and HISS's and DD-PBE0's 12 and 15% off (root mean squares). What follows is of the same method in oxides of In, Ga and Zn alone. We found no measured thermodynamic level or formation energy of this defect in an amorphous film, so those and their trends with composition are unchecked. In crystalline ZnO, each method makes the vacancy deep, with no stable +1 charge, as is observed. Its filled level's depth there was 32% (1.0 eV) less than its absorption peak's energy in HSE06, which misses our bar of 0.8 eV, and 9 to 11% less in DD-PBE0 and HISS. With no bar set, 53 neutral vacancies' filled levels in amorphous InGaZnO₄ were compared with the mean optical depths of states in two sorts of transistor, which were put down to vacancies only by comparison with DFT. On average HSE06's were 17 and 31% too shallow, DD-PBE0's 36 and 13% too deep, and HISS's within 15%. HSE06's gap of amorphous InGaZnO₄ is 21% under measured ones, and DD-PBE0's and HISS's are 8 to 9% over."], "members": [{"member": "cell 1, site 144 (In3)", "r²SCAN": 3.66, "HSE06": 3.43, "DD-PBE0": 3.44, "HISS": 3.95, "HSE06, relaxed": 3.43}, {"member": "cell 1, site 81 (In3)", "r²SCAN": 3.03, "HSE06": 2.78, "DD-PBE0": 2.78, "HISS": 3.25, "HSE06, relaxed": 2.78}, {"member": "cell 2, site 123 (In2Nb)", "r²SCAN": 4.24, "HSE06": 3.87, "DD-PBE0": 3.89, "HISS": 4.22}, {"member": "cell 2, site 125 (In4)", "r²SCAN": 4.16, "HSE06": 3.87, "DD-PBE0": 3.88, "HISS": 4.33, "HSE06, relaxed": 3.86}, {"member": "cell 3, site 82 (InNb)", "note": "Its defect led to a lower form of the cell. Its trapped form is shallow in r²SCAN.", "r²SCAN": 4.09, "HSE06": 3.96, "DD-PBE0": 3.98, "HISS": 4.53}, {"member": "cell 3, site 90 (In2Nb)", "r²SCAN": 3.8, "HSE06": 3.53, "DD-PBE0": 3.54, "HISS": 3.89, "HSE06, relaxed": 3.54}, {"member": "cell 4, site 155 (In2Nb)", "r²SCAN": 3.97, "HSE06": 3.7, "DD-PBE0": 3.71, "HISS": 4.16, "HSE06, relaxed": 3.7}, {"member": "cell 4, site 93 (InNb)", "note": "Its own metals are In2Nb.", "r²SCAN": 3.39, "HSE06": 2.93, "DD-PBE0": 2.95, "HISS": 3.28}, {"member": "cell 5, site 85 (In3Nb)", "note": "Its defect led to a lower form of the cell.", "r²SCAN": 4.07, "HSE06": 3.81, "DD-PBE0": 3.82, "HISS": 4.45, "HSE06, relaxed": 3.84}, {"member": "cell 5, site 90 (In4)", "r²SCAN": 3.23, "HSE06": 2.94, "DD-PBE0": 2.94, "HISS": 3.27, "HSE06, relaxed": 2.92}, {"member": "cell 6, site 133 (Nb2)", "r²SCAN": 2.81, "HSE06": 2.86, "DD-PBE0": 2.84, "HISS": 3.28, "HSE06, relaxed": 2.87}, {"member": "cell 6, site 94 (InNb)", "note": "Its own metals are InNb2.", "r²SCAN": 4.89, "HSE06": 5.02, "DD-PBE0": 5.01, "HISS": 5.82}], "agreement": {"margin": 0.05, "all methods": {"on_each_member's_sign": {"agree": 12, "disagree": 0}, "on_each_pair's_order": {"agree": 53, "disagree": 7, "too_close_to_tell": 6}}, "HSE06 against r²SCAN": {"on_each_member's_sign": {"agree": 12, "disagree": 0}, "on_each_pair's_order": {"agree": 60, "disagree": 3, "too_close_to_tell": 3}, "mean_difference": -0.22, "mean_absolute_difference_as_percent_of_the_mean_size": 6.6, "mean_absolute_difference_in_changes_between_members_as_percent_of_their_mean_size": 26.0}, "DD-PBE0 against r²SCAN": {"on_each_member's_sign": {"agree": 12, "disagree": 0}, "on_each_pair's_order": {"agree": 60, "disagree": 3, "too_close_to_tell": 3}, "mean_difference": -0.213, "mean_absolute_difference_as_percent_of_the_mean_size": 6.3, "mean_absolute_difference_in_changes_between_members_as_percent_of_their_mean_size": 24.7}, "HISS against r²SCAN": {"on_each_member's_sign": {"agree": 12, "disagree": 0}, "on_each_pair's_order": {"agree": 53, "disagree": 6, "too_close_to_tell": 7}, "mean_difference": 0.258, "mean_absolute_difference_as_percent_of_the_mean_size": 7.4, "mean_absolute_difference_in_changes_between_members_as_percent_of_their_mean_size": 45.4}, "HSE06, relaxed against r²SCAN": {"on_each_member's_sign": {"agree": 8, "disagree": 0}, "on_each_pair's_order": {"agree": 25, "disagree": 1, "too_close_to_tell": 2}, "mean_difference": -0.224, "mean_absolute_difference_as_percent_of_the_mean_size": 6.6, "mean_absolute_difference_in_changes_between_members_as_percent_of_their_mean_size": 18.0}}}, {"quantity": "the barrier of the lowest hop found at charge +2 (the vacancy moves), in eV", "methods_and_checks": ["Plane-wave PAW DFT, in periodic amorphous cells of 52 to 72 metal atoms that a learned potential quenched and r²SCAN relaxed. r²SCAN found the structures, and the hybrids are single points there. DD-PBE0 has 1/ε∞ of exact exchange, and HISS is a double range-separated hybrid. \"HSE06, relaxed\" is no single point, but has each structure converged again in HSE06. At each charge DFT relaxed starting structures about the site, and for a full shell that stayed there a learned potential proposed more. The lowest form at the site was taken, which needn't be the lowest in the cell. Where hops were searched, it then settled, step by step, into any lower minimum that it reaches with its electrons kept, either over less than 0.2 eV or, if that minimum is no hop away, by a way no higher than its lowest hop. Values are for the settled form unless they say otherwise. No search was made for single electrons on one or two Nb ions, which r²SCAN may not hold. A vacancy lies at that O site of the perfect film which is left over when all O are matched to those by the least movement, so it can move while trapped electrons stay on some of the same metals. An ionised one often settles at another site, and its main level then includes that move. Annealing, which wasn't done, would let an ionised one find lower sites and the glass close up further about it, and so raise its levels. Where no other start held two electrons, some moved metals or an O by 1 to 3 Å to make room for them, and how fast such a form arises is unknown. A hop moves an O or H by over 1.5 Å to another site, or changes what an H is bonded to. It keeps any trapped electrons at every minimum and saddle on its way, and in r²SCAN has a barrier back of at least 0.15 eV. Its barrier is r²SCAN's highest saddle over the start, with no zero-point energy or correction for images. Where it has several, those within 0.1 eV of that one were tested too, and some lower ones, as where its prefactor is large. Its rate adds the waiting time over any of them that lengthens the wait by a quarter or more in some method. An untested one may still be the slowest. A rate is along that one way, and counts no time in any minimum but the start. A hop's end may fall further. A single hop may be undone, so these aren't the activation energies of diffusion. A hop is a site's lowest of its sort in r²SCAN, even where the defect would sooner ionise. A site has no value where none of that sort was converged, and may have none where its search suggests a lower one, so those that have one needn't be typical. Nor has it one in a method in which the hop is shallow, with a filled level at its start or a counted saddle over the conduction edge or within 0.3 eV of it. A random sample of defects was repeated, across some tens of amorphous oxides of In or Sn with various other cations. Against the RPA at the same structures, 227 barriers differed by 14% of their mean in r²SCAN, 8% in HSE06, 7% in DD-PBE0 and 18% in HISS (root mean squares). On average r²SCAN's were 7% lower, and HISS's 7% higher. The following tests are of the same methods in amorphous In–Ga–Zn oxides, and not in this film. Converged again in cells eight times as large, in r²SCAN at the lower cutoff, 61 barriers moved by 0.10 eV (root mean square; 12% of their mean), and most where the defect rearranges the film widely. Nine more had saddles whose filled level lay over r²SCAN's conduction edge or within 0.3 eV of it, and at least four of those ionised. Even with their electrons kept at the defect, the nine fell by 25% on average (17% in HSE06 at those structures), and two by over 75%. Nothing that this method gives for defects in this film has been checked against measurements. Against six measured amorphous oxides with Sn or Mg, HSE06's gaps were on average 31% too narrow, and HISS's and DD-PBE0's 12 and 15% off (root mean squares). What follows is of the same method in oxides of In, Ga and Zn alone. We found no measured barrier or rate that is known to be this defect's, so these values are unchecked. Models of films' anneals and transistors' drift that were built on like calculations have missed their tests against measurements."], "members": [{"member": "cell 1, site 144 (In3)", "note": "Its own metals are InNb.", "r²SCAN": 0.52, "HSE06": 0.48, "DD-PBE0": 0.48, "HISS": 0.55, "HSE06, relaxed": 0.51}, {"member": "cell 1, site 81 (In3)", "r²SCAN": 0.43, "DD-PBE0": 0.2, "HISS": -0.06}, {"member": "cell 2, site 123 (In2Nb)", "r²SCAN": 0.38, "HSE06": 0.43, "DD-PBE0": 0.43, "HISS": 0.47, "HSE06, relaxed": 0.48}, {"member": "cell 2, site 125 (In4)", "r²SCAN": 0.55, "HSE06": 0.51, "DD-PBE0": 0.51, "HISS": 0.48, "HSE06, relaxed": 0.51}, {"member": "cell 3, site 82 (InNb)", "note": "Its defect led to a lower form of the cell.", "r²SCAN": 0.87, "HSE06": 0.97, "DD-PBE0": 0.97, "HISS": 1.19, "HSE06, relaxed": 0.95}, {"member": "cell 3, site 90 (In2Nb)", "note": "Its own metals are In3Nb.", "r²SCAN": 0.63, "HSE06": 0.76, "DD-PBE0": 0.74, "HISS": 0.87, "HSE06, relaxed": 0.8}, {"member": "cell 4, site 155 (In2Nb)", "r²SCAN": 0.47, "HSE06": 0.36, "DD-PBE0": 0.37, "HISS": 0.32, "HSE06, relaxed": 0.35}, {"member": "cell 4, site 93 (InNb)", "r²SCAN": 0.28, "HSE06": 0.14, "DD-PBE0": 0.15, "HISS": 0.07, "HSE06, relaxed": 0.14}, {"member": "cell 5, site 85 (In3Nb)", "note": "Its defect led to a lower form of the cell.", "r²SCAN": 0.58, "HSE06": 0.64, "DD-PBE0": 0.65, "HISS": 0.7, "HSE06, relaxed": 0.61}, {"member": "cell 5, site 90 (In4)", "r²SCAN": 0.64}, {"member": "cell 6, site 133 (Nb2)", "r²SCAN": 0.89, "HSE06": 0.97, "DD-PBE0": 0.97, "HISS": 1.21, "HSE06, relaxed": 0.93}, {"member": "cell 6, site 94 (InNb)", "note": "Its own metals are In2Nb.", "r²SCAN": 1.01, "HSE06": 0.83, "DD-PBE0": 0.84, "HISS": 0.75, "HSE06, relaxed": 0.85}]}, {"quantity": "the barrier of the lowest hop found at charge 0 (the vacancy moves), in eV", "methods_and_checks": ["Plane-wave PAW DFT, in periodic amorphous cells of 52 to 72 metal atoms that a learned potential quenched and r²SCAN relaxed. r²SCAN found the structures, and the hybrids are single points there. DD-PBE0 has 1/ε∞ of exact exchange, and HISS is a double range-separated hybrid. \"HSE06, relaxed\" is no single point, but has each structure converged again in HSE06. At each charge DFT relaxed starting structures about the site, and for a full shell that stayed there a learned potential proposed more. The lowest form at the site was taken, which needn't be the lowest in the cell. Where hops were searched, it then settled, step by step, into any lower minimum that it reaches with its electrons kept, either over less than 0.2 eV or, if that minimum is no hop away, by a way no higher than its lowest hop. Values are for the settled form unless they say otherwise. No search was made for single electrons on one or two Nb ions, which r²SCAN may not hold. A vacancy lies at that O site of the perfect film which is left over when all O are matched to those by the least movement, so it can move while trapped electrons stay on some of the same metals. An ionised one often settles at another site, and its main level then includes that move. Annealing, which wasn't done, would let an ionised one find lower sites and the glass close up further about it, and so raise its levels. Where no other start held two electrons, some moved metals or an O by 1 to 3 Å to make room for them, and how fast such a form arises is unknown. A hop moves an O or H by over 1.5 Å to another site, or changes what an H is bonded to. It keeps any trapped electrons at every minimum and saddle on its way, and in r²SCAN has a barrier back of at least 0.15 eV. Its barrier is r²SCAN's highest saddle over the start, with no zero-point energy or correction for images. Where it has several, those within 0.1 eV of that one were tested too, and some lower ones, as where its prefactor is large. Its rate adds the waiting time over any of them that lengthens the wait by a quarter or more in some method. An untested one may still be the slowest. A rate is along that one way, and counts no time in any minimum but the start. A hop's end may fall further. A single hop may be undone, so these aren't the activation energies of diffusion. A hop is a site's lowest of its sort in r²SCAN, even where the defect would sooner ionise. A site has no value where none of that sort was converged, and may have none where its search suggests a lower one, so those that have one needn't be typical. Nor has it one in a method in which the hop is shallow, with a filled level at its start or a counted saddle over the conduction edge or within 0.3 eV of it. A random sample of defects was repeated, across some tens of amorphous oxides of In or Sn with various other cations. Against the RPA at the same structures, 227 barriers differed by 14% of their mean in r²SCAN, 8% in HSE06, 7% in DD-PBE0 and 18% in HISS (root mean squares). On average r²SCAN's were 7% lower, and HISS's 7% higher. The following tests are of the same methods in amorphous In–Ga–Zn oxides, and not in this film. Converged again in cells eight times as large, in r²SCAN at the lower cutoff, 61 barriers moved by 0.10 eV (root mean square; 12% of their mean), and most where the defect rearranges the film widely. Nine more had saddles whose filled level lay over r²SCAN's conduction edge or within 0.3 eV of it, and at least four of those ionised. Even with their electrons kept at the defect, the nine fell by 25% on average (17% in HSE06 at those structures), and two by over 75%. Nothing that this method gives for defects in this film has been checked against measurements. Against six measured amorphous oxides with Sn or Mg, HSE06's gaps were on average 31% too narrow, and HISS's and DD-PBE0's 12 and 15% off (root mean squares). What follows is of the same method in oxides of In, Ga and Zn alone. We found no measured barrier or rate that is known to be this defect's, so these values are unchecked. Models of films' anneals and transistors' drift that were built on like calculations have missed their tests against measurements."], "members": [{"member": "cell 1, site 81 (In3)", "note": "In r²SCAN it would probably ionise first.", "HSE06": 1.76, "DD-PBE0": 1.79, "HISS": 2.14, "HSE06, relaxed": 1.76}, {"member": "cell 2, site 125 (In4)", "note": "In r²SCAN it would probably ionise first.", "HSE06": 1.98, "DD-PBE0": 2.01, "HISS": 2.37}, {"member": "cell 3, site 90 (In2Nb)", "note": "In r²SCAN it would probably ionise first.", "DD-PBE0": 0.93, "HISS": 1.43, "HSE06, relaxed": 0.88}, {"member": "cell 4, site 93 (InNb)", "note": "Its own metals are In2Nb. In r²SCAN it would probably ionise first.", "HSE06": 1.37, "DD-PBE0": 1.4, "HISS": 1.8}, {"member": "cell 5, site 90 (In4)", "note": "In r²SCAN it would probably ionise first.", "r²SCAN": 1.0, "HSE06": 1.14, "DD-PBE0": 1.15, "HISS": 1.49, "HSE06, relaxed": 1.13}, {"member": "cell 6, site 133 (Nb2)", "note": "In r²SCAN it would probably ionise first.", "r²SCAN": 1.53, "HSE06": 1.55, "DD-PBE0": 1.55, "HISS": 1.83, "HSE06, relaxed": 1.53}], "agreement": {"margin": 0.05, "all methods": {"on_each_member's_sign": {"agree": 6, "disagree": 0}, "on_each_pair's_order": {"agree": 14, "disagree": 0, "too_close_to_tell": 1}}, "HISS against DD-PBE0": {"on_each_member's_sign": {"agree": 6, "disagree": 0}, "on_each_pair's_order": {"agree": 14, "disagree": 0, "too_close_to_tell": 1}, "mean_difference": 0.372, "mean_absolute_difference_as_percent_of_the_mean_size": 25.3, "mean_absolute_difference_in_changes_between_members_as_percent_of_their_mean_size": 17.3}, "HSE06 against DD-PBE0": {"on_each_member's_sign": {"agree": 5, "disagree": 0}, "on_each_pair's_order": {"agree": 10, "disagree": 0}, "mean_difference": -0.02, "mean_absolute_difference_as_percent_of_the_mean_size": 1.3, "mean_absolute_difference_in_changes_between_members_as_percent_of_their_mean_size": 3.8}, "HSE06, relaxed against DD-PBE0": {"on_each_member's_sign": {"agree": 4, "disagree": 0}, "on_each_pair's_order": {"agree": 6, "disagree": 0}, "mean_difference": -0.03, "mean_absolute_difference_as_percent_of_the_mean_size": 2.2, "mean_absolute_difference_in_changes_between_members_as_percent_of_their_mean_size": 3.4}, "r²SCAN against DD-PBE0": {"on_each_member's_sign": {"agree": 2, "disagree": 0}, "on_each_pair's_order": {"agree": 1, "disagree": 0}, "mean_difference": -0.085, "mean_absolute_difference_as_percent_of_the_mean_size": 6.3, "mean_absolute_difference_in_changes_between_members_as_percent_of_their_mean_size": 32.5}}}]}